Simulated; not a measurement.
{"property": "core-level binding energies and their shifts (XPS)", "surface": "bare Ge(100), with buckled dimers (p(2×2))", "species": "SF4 (sulfur tetrafluoride), after a reaction on the surface. It is split into F2S (bonded to the surface's Ge) and 2 × F (bonded to the surface's Ge). Within the adsorbate 2 S–F bonds opened.", "structure_from": "r²SCAN+rVV10 in our DFT code relaxed it, after a search with a learned potential. That search was for the whole adsorbate and met this product on the way, so other products may lie lower, and the barrier to it wasn't calculated. In that functional it lies at -3.09 eV from the clean slab and the free adsorbate.", "series": ["Core levels of the products of the adsorption of fluorinating gases on bare Ge(100), with buckled dimers (p(2×2)), changing the gas", "Core levels of the products of the adsorption of the compounds MF4 on bare Ge(100), with buckled dimers (p(2×2)), changing the central atom M"], "slab": "The slab was cut from the bulk crystal, with 7 atomic layers and an H-capped back. The lowest 2 layers and their H are held. Here its cell has 56 Ge, 16 H, S and 4 F in all, on 1.28 nm², which makes 0.78 of the added species per nm². The p(2×2) buckling stands in for the real face's closely related c(4×2).", "definition": "A binding energy is the energy that takes one electron out of that atom's core shell, with the other electrons relaxed and the nuclei held, as in the main line of an X-ray photoelectron spectrum (XPS). It counts from the clean face's vacuum level, with the substrate's own lines held where they are on the clean face, as spectra are aligned in practice. A measured spectrum counts from the sample's Fermi level, and so lies several eV lower, so it's the distances between the lines here, the substrate's included, that compare with one. A shift is this line less the other, so that a positive one is a higher binding energy. Its initial-state part is the change in the depth of the shell's Kohn–Sham level without a hole, and its final-state part is the rest, which is negative where the hole is better screened. Satellites, multiplets and vibrations are left out.", "method": "Plane-wave PAW DFT in VASP 6.6.1, in r²SCAN, HSE06 and PBEsol, all on that one structure, with a cutoff of 450 eV, real-space projectors, Gaussian smearing of 0.05 eV, a shifted 2×2 mesh, and the Coulomb kernel cut off across the vacuum. The PAW files are Ge_d, H, S_GW and F. Each energy is the difference of two self-consistent total energies, with and without the hole (ΔSCF). The hole is spherical and has no spin, and the rest of the core is frozen. The runs have no spin. The electron leaves the slab. Our own classical correction turns the thin slab, with a hole in every cell, into a thick solid with one hole. It treats the hole as a charge in a layered dielectric (after Komsa and Pasquarello, Phys. Rev. Lett. 110, 095505, 2013), whose permittivity is the slab's own answer to a field in r²SCAN. With a hole the bands' fillings are held, with few or no empty bands, so VASP's warnings of too few bands and of their order are expected. The energy is minimised until a step gains under 3 meV, or for at most 16 steps (twice, if those still gain over 30), in PBEsol from the ground state's orbitals, and then in each other functional from the last one's. That aims at the state which grows out of the ground state, though where the hole pulls an empty level down, electrons can drift into it. Ge's 3d shell is in the valence, so a hole in its 3p shell stands in for one in 3d. HSE06 took one point of that mesh, plus r²SCAN's change from there to the whole mesh. Charges are Bader's, from critic2, and count the hole's own. They're only a rough guide to a shift, since a hole makes its atom's basin swell, and the border between two atoms of one element moves easily. So a species' gain of Bader electrons overstates what the hole draws from the slab, most of all where its atom is bonded to the surface. A bond here is a distance within about 0.4 Å of the sum of two covalent radii.", "scale": "The calculation gives only differences, so each functional is made to match one measured line of each element, which no shift depends on: S 2p3/2 at 170.2 eV in H2S gas (as given by Jolly, 1980); F 1s at 694.31 eV in HF gas (as given by Beach, 1985); Ge 3d5/2 at 36.85 eV in GeH4 gas (our estimate from the unresolved doublet's 36.9 eV in Perry and Jolly, 1973, on a later calibration).", "known_errors": "Our lab check was on bare and ended faces of Si, Ge, diamond and SiC, small organic molecules on Si and Ge, and bare III–V faces. r²SCAN missed 31 measured shifts between two lines of one element in one sample by 0.12 eV on average, or 25% of their mean size (HSE06 by 0.12 eV and PBEsol by 0.14 eV), and by 0.6 at most, and had the right sign in 24 of the 25 of 0.2 eV or more. It missed 6 distances between lines of unlike elements by 0.17 eV on average, or 0.06% (HSE06 by 0.16 eV and PBEsol by 0.24 eV), and by 0.3 at most. In a change of those from one species or surface to another it missed by 0.23 eV, or 25% of the changes' mean size. That met our own marks. It had no case like this one, with such a species on this sort of substrate, so these values' errors may be larger. On the molecules by which we chose the PAW files, r²SCAN's shifts differed on average from those of all-electron PySCF, whose whole core relaxes, by 0.29 eV for S (6%; 6 molecules; 0.05 eV in the final-state part alone), 0.03 eV for F (3%; 8 molecules; 0.01 eV in the final-state part alone) and 0.04 eV for Ge (1%; 5 molecules; 0.10 eV in the final-state part alone). In tests on a few insulators and semiconductors, a line moved by 0.03 eV on average and 0.16 at most with the holes twice as far apart, at the same coverage (21 holes, in PBEsol); by 0.03 eV on average and 0.10 at most with a thicker slab (9 holes, in PBEsol); by 0.01 eV on average and 0.08 at most with a finer k-mesh (15 holes, in PBEsol); by 0.03 eV on average and 0.13 at most with a cutoff of 600 eV and exact projectors (9 holes, in r²SCAN). No shift of a surface species from a free molecule was checked against measurements, and such a one also has the error of the face's vacuum level. The lines are for this coverage, and include the field of the species in the other cells. In three PBEsol tests outside metals, a quarter of the coverage moved a line by 0.14 to 0.37 eV, or 14 to 27% of the species' change to the vacuum level. A line also depends on its structure: bonds 0.02 Å shorter moved one molecule's Hf 4f by 0.22 eV.", "substrate": {"about": "Its own lines are of a hole on one atom near the clean slab's middle, which is only 4 Å under its outermost atoms, moved by their initial-state shifts to the mean of that element's atoms there.", "binding_energy_eV": {"Ge 3d5/2": {"r²SCAN": 33.8, "HSE06": 33.82, "PBEsol": 33.82}}, "standard_deviation_of_those_atoms'_levels_in_r²SCAN_eV": {"Ge": 0.07}, "electronic_permittivity_in_the_slab's_middle_in_r²SCAN": 16.5, "change_of_the_vacuum_level_from_the_clean_face's_in_r²SCAN_eV": 0.45}, "lines": [{"line": "S 2p3/2", "atom": "S1", "which_is": "S in F2S, bonded to 2 F, and to Ge of the surface", "atoms_like_it_with_itself": 1, "bond_lengths_ang": {"F": [1.61, 1.61], "surface Ge": [2.28]}, "height_over_the_clean_face's_outermost_heavy_atom_ang": 1.2, "doubt": "Its energy was slow to settle, probably as electrons drifted into a level that the hole pulls down. So every functional's value may include some or all of that transfer, and a measured line may be split, or lie higher. ", "binding_energy_eV": {"r²SCAN": 170.52, "HSE06": 170.88, "PBEsol": 170.31}, "shifts": [{"from": "free SF4's S bonded to 4 F", "eV": {"r²SCAN": -6.89, "HSE06": -6.88, "PBEsol": -6.74}, "initial-state_part_in_r²SCAN_eV": -2.14, "final-state_part_in_r²SCAN_eV": -4.75}], "in_r²SCAN": {"bader_charge_without_and_with_the_hole_e": [1.23, 0.83], "species'_gain_of_bader_electrons_with_the_hole": 0.93, "correction_for_the_hole's_images_already_included_eV": 2.1}}, {"line": "F 1s", "atom": "F2", "which_is": "F, bonded to Ge of the surface", "atoms_like_it_with_itself": 1, "bond_lengths_ang": {"surface Ge": [1.77]}, "height_over_the_clean_face's_outermost_heavy_atom_ang": 1.1, "binding_energy_eV": {"r²SCAN": 688.5, "HSE06": 688.39, "PBEsol": 688.5}, "shifts": [{"from": "free SF4's F bonded to S (the mean of 4 such atoms, at 693.94 eV in r²SCAN, which lie from 692.80 to 695.08)", "eV": {"r²SCAN": -5.44, "HSE06": -5.54, "PBEsol": -5.38}, "initial-state_part_in_r²SCAN_eV": -2.73, "final-state_part_in_r²SCAN_eV": -2.71}], "in_r²SCAN": {"bader_charge_without_and_with_the_hole_e": [-0.73, -0.01], "species'_gain_of_bader_electrons_with_the_hole": 0.27, "correction_for_the_hole's_images_already_included_eV": 2.33}}, {"line": "F 1s", "atom": "F3", "which_is": "F, bonded to Ge of the surface", "atoms_like_it_with_itself": 1, "bond_lengths_ang": {"surface Ge": [1.76]}, "height_over_the_clean_face's_outermost_heavy_atom_ang": 1.2, "binding_energy_eV": {"r²SCAN": 688.86, "HSE06": 688.77, "PBEsol": 688.84}, "shifts": [{"from": "free SF4's F bonded to S (the mean of 4 such atoms, at 693.94 eV in r²SCAN, which lie from 692.80 to 695.08)", "eV": {"r²SCAN": -5.07, "HSE06": -5.15, "PBEsol": -5.05}, "initial-state_part_in_r²SCAN_eV": -2.35, "final-state_part_in_r²SCAN_eV": -2.72}], "in_r²SCAN": {"bader_charge_without_and_with_the_hole_e": [-0.72, 0.0], "species'_gain_of_bader_electrons_with_the_hole": 0.24, "correction_for_the_hole's_images_already_included_eV": 2.35}}, {"line": "F 1s", "atom": "F4", "which_is": "F in F2S, bonded to S", "atoms_like_it_with_itself": 2, "bond_lengths_ang": {"S": [1.61]}, "height_over_the_clean_face's_outermost_heavy_atom_ang": 2.3, "doubt": "Its energy was slow to settle, probably as electrons drifted into a level that the hole pulls down. So every functional's value may include some or all of that transfer, and a measured line may be split, or lie higher. ", "binding_energy_eV": {"r²SCAN": 690.85, "HSE06": 690.86, "PBEsol": 690.77}, "shifts": [{"from": "free SF4's F bonded to S (the mean of 4 such atoms, at 693.94 eV in r²SCAN, which lie from 692.80 to 695.08)", "eV": {"r²SCAN": -3.09, "HSE06": -3.06, "PBEsol": -3.11}, "initial-state_part_in_r²SCAN_eV": 0.39, "final-state_part_in_r²SCAN_eV": -3.48}], "in_r²SCAN": {"bader_charge_without_and_with_the_hole_e": [-0.64, 0.02], "species'_gain_of_bader_electrons_with_the_hole": 0.69, "range_of_the_like_atoms'_initial-state_shifts_from_this_one_eV": [0.0, 0.26], "correction_for_the_hole's_images_already_included_eV": 2.41}}, {"line": "Ge 3d5/2", "atom": "Ge5", "which_is": "surface Ge bonded to 3 Ge, and to F of the species", "atoms_like_it_with_itself": 1, "bond_lengths_ang": {"Ge": [2.48, 2.48, 2.58], "species F": [1.77]}, "height_over_the_clean_face's_outermost_heavy_atom_ang": -0.4, "binding_energy_eV": {"r²SCAN": 34.14, "HSE06": 34.19, "PBEsol": 34.13}, "shifts": [{"from": "the substrate's own line", "eV": {"r²SCAN": 0.34, "HSE06": 0.37, "PBEsol": 0.31}, "initial-state_part_in_r²SCAN_eV": 0.08, "final-state_part_in_r²SCAN_eV": 0.26}], "in_r²SCAN": {"bader_charge_without_and_with_the_hole_e": [0.61, 0.43], "correction_for_the_hole's_images_already_included_eV": 2.17}}, {"line": "Ge 3d5/2", "atom": "Ge6", "which_is": "surface Ge bonded to 3 Ge, and to F of the species", "atoms_like_it_with_itself": 1, "bond_lengths_ang": {"Ge": [2.46, 2.47, 2.56], "species F": [1.76]}, "height_over_the_clean_face's_outermost_heavy_atom_ang": -0.6, "binding_energy_eV": {"r²SCAN": 34.56, "HSE06": 34.65, "PBEsol": 34.52}, "shifts": [{"from": "the substrate's own line", "eV": {"r²SCAN": 0.77, "HSE06": 0.83, "PBEsol": 0.69}, "initial-state_part_in_r²SCAN_eV": 0.5, "final-state_part_in_r²SCAN_eV": 0.27}], "in_r²SCAN": {"bader_charge_without_and_with_the_hole_e": [0.67, 0.47], "correction_for_the_hole's_images_already_included_eV": 2.16}}, {"line": "Ge 3d5/2", "atom": "Ge7", "which_is": "surface Ge bonded to 3 Ge, and to S of the species", "atoms_like_it_with_itself": 1, "bond_lengths_ang": {"Ge": [2.44, 2.49, 2.56], "species S": [2.28]}, "height_over_the_clean_face's_outermost_heavy_atom_ang": -0.7, "binding_energy_eV": {"r²SCAN": 34.44, "HSE06": 34.56, "PBEsol": 34.39}, "shifts": [{"from": "the substrate's own line", "eV": {"r²SCAN": 0.64, "HSE06": 0.74, "PBEsol": 0.56}, "initial-state_part_in_r²SCAN_eV": 0.57, "final-state_part_in_r²SCAN_eV": 0.07}], "in_r²SCAN": {"bader_charge_without_and_with_the_hole_e": [0.16, -0.05], "correction_for_the_hole's_images_already_included_eV": 2.14}}], "agreement_of_the_functionals": {"shifts_whose_sign_they_agree_on": 7, "shifts_whose_sign_they_disagree_on": 0, "their_mean_span": "0.12 eV, or 4% of the shifts' mean size"}, "clean_face's_top_atoms'_binding_energies_in_r²SCAN_eV": ["Ge bonded to 3 Ge, 0.0 Å deep: 33.29", "Ge bonded to 4 Ge, 1.6 Å deep: 33.65", "Ge bonded to 3 Ge, 0.8 Å deep: 33.86"], "structure": {"about": "In Å, with z along the outward normal. The atoms with lines are numbered, and the rest of the species and the slab's nearest atoms follow.", "cell_ang": [[11.313, 0.0, 0.0], [0.0, 11.313, 0.0], [0.0, 0.0, 22.0]], "atoms": ["S1 0.00 0.00 0.00", "F2 2.51 2.18 -0.02", "F3 2.32 -3.19 0.00", "F4 -0.89 -0.79 1.09", "Ge5 3.18 1.66 -1.57", "Ge6 2.11 -2.96 -1.73", "Ge7 0.24 -1.22 -1.91", "F -1.22 0.97 -0.41", "Ge -1.81 -2.08 -2.91", "Ge 3.99 -1.75 -2.77", "Ge 0.90 -4.84 -2.79", "Ge 1.22 0.86 -2.87", "Ge 4.04 3.66 -2.76", "Ge 4.94 -0.16 -1.06", "Ge -0.30 -3.41 -4.40", "Ge 2.56 -0.57 -4.38", "Ge 5.31 2.30 -4.35"]}, "run_times": ["the ground state of a slab in VASP, in PBEsol and then r²SCAN, with its answer to a field (77 atoms): 892 s on 16 vCPUs (Intel Xeon).", "the ground state of a slab in VASP, in PBEsol and then r²SCAN and then HSE06 (77 atoms): 2,618 s on 16 vCPUs (AMD EPYC).", "a core hole of a slab in VASP, in PBEsol and then r²SCAN, 7 runs (77 atoms): 476 to 756 s each on 16 vCPUs (AMD EPYC, Intel Xeon).", "a core hole of a slab in VASP, in PBEsol and then r²SCAN and then HSE06, 7 runs (77 atoms): 937 to 2,495 s each on 16 vCPUs (AMD EPYC, Intel Xeon).", "a core hole of a slab in VASP, in r²SCAN, 2 runs (77 atoms): 673 to 909 s each on 16 vCPUs (AMD EPYC, Intel Xeon).", "a core hole of a slab in VASP, in r²SCAN and then HSE06, 2 runs (77 atoms): 2,354 to 3,143 s each on 16 vCPUs (AMD EPYC, Intel Xeon)."]}